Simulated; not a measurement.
{"material": "amorphous Ti₇₁Al₂₀Nb₉ oxide", "nominal_atomic_percent": {"Al": 6.79, "Nb": 3.06, "O": 66.04, "Ti": 24.11}, "how_its_cells_were_made": "The learned potential PET-MAD-S 1.6 cooled 6 melts of about 101 atoms (starting temperature 2800 to 3300 K) at 62 to 72 K/ps, with its pressure corrected to DFT's, to 45% of their starting temperature, and then to 300 K in a few ps. VASP, in r²SCAN+rVV10 without spin, then relaxed each glass's atoms and volume at 0 K. Springs kept the hot anions from pairing. So fast a quench leaves more disorder than a real glass has, and the composition may really crystallise or unmix.", "cell": "Number 2 of 6. One cell's values scatter about the glass's.", "atoms_in_the_cell": {"Al": 7, "Nb": 3, "O": 66, "Ti": 24}, "structure": {"method": "A learned potential's quench, last relaxed in r²SCAN+rVV10 by our DFT code.", "cubic_cell_side_angstrom": 10.584, "positions_angstrom": {"Al": [[8.64, 1.78, 4.09], [3.88, 3.59, 4.43], [4.8, 1.78, 6.68], [0.59, 9.2, 5.19], [8.17, 5.32, 8.06], [3.93, 8.85, 0.07], [3.37, 7.47, 8.26]], "Nb": [[3.05, 1.01, 9.57], [1.69, 6.72, 1.99], [3.51, 3.8, 0.86]], "O": [[3.44, 1.52, 7.87], [8.01, 7.29, 0.45], [4.6, 6.03, 7.72], [8.73, 5.18, 4.37], [4.42, 2.18, 10.48], [5.51, 1.13, 2.27], [3.05, 10.4, 0.62], [2.22, 6.41, 7.36], [7.77, 2.52, 5.73], [2.43, 6.5, 3.63], [6.79, 5.51, 9.17], [1.0, 9.06, 3.24], [4.84, 2.08, 4.86], [10.45, 6.05, 2.44], [9.74, 8.86, 9.41], [2.36, 8.49, 5.53], [7.04, 5.17, 6.39], [0.98, 0.43, 5.54], [3.65, 10.09, 3.77], [8.03, 3.37, 8.52], [8.88, 0.35, 8.09], [5.0, 4.89, 0.81], [4.89, 10.58, 6.09], [8.79, 4.69, 1.36], [1.21, 0.34, 8.97], [0.2, 7.44, 5.29], [0.38, 7.58, 0.62], [5.53, 8.93, 0.95], [8.0, 3.2, 3.25], [4.85, 7.2, 5.26], [8.1, 7.48, 4.87], [3.59, 3.5, 2.65], [0.36, 10.33, 0.96], [10.34, 9.33, 6.9], [7.35, 0.57, 4.21], [3.35, 5.03, 5.53], [4.69, 3.57, 6.94], [6.98, 2.96, 0.48], [1.98, 2.34, 0.15], [9.51, 9.7, 4.43], [4.41, 8.62, 7.34], [9.53, 4.86, 6.95], [5.85, 9.22, 4.16], [10.13, 2.77, 4.65], [6.25, 1.22, 7.72], [4.57, 10.24, 9.35], [4.38, 7.32, 9.81], [7.0, 8.96, 8.97], [9.33, 5.3, 9.61], [10.02, 2.15, 7.07], [0.5, 3.27, 2.33], [8.64, 7.07, 7.44], [5.54, 4.53, 4.38], [2.34, 8.53, 9.34], [7.33, 9.44, 6.53], [7.33, 0.28, 0.12], [3.56, 4.47, 9.39], [2.2, 5.26, 0.98], [8.25, 9.23, 2.13], [2.88, 8.17, 1.49], [9.74, 1.1, 2.78], [2.28, 2.8, 4.91], [0.66, 5.12, 5.13], [9.75, 2.32, 0.05], [1.82, 1.08, 2.62], [1.58, 3.67, 7.5]], "Ti": [[5.73, 9.87, 7.85], [2.48, 9.92, 2.42], [3.19, 4.48, 7.58], [1.94, 6.48, 5.47], [1.11, 1.76, 4.2], [7.26, 4.08, 4.77], [7.18, 9.04, 0.48], [0.23, 3.75, 6.32], [5.48, 0.53, 3.95], [0.12, 0.47, 7.44], [4.18, 8.9, 5.39], [9.44, 6.34, 0.56], [8.04, 1.91, 7.48], [7.62, 9.2, 4.71], [8.61, 8.86, 7.91], [9.34, 6.42, 5.68], [9.69, 4.34, 2.96], [8.53, 3.6, 10.38], [0.74, 9.12, 10.11], [6.07, 1.45, 0.59], [5.13, 5.65, 9.67], [9.84, 9.85, 2.57], [5.23, 5.63, 6.01], [0.49, 1.81, 1.2]]}}, "density": {"method": "The volume that VASP's r²SCAN+rVV10 gave after the learned potential's quench.", "known_error": "It was 4% from the measured density (root mean square) in 45 oxide glasses and dense films.", "g_per_cm3": 3.74}, "thermal_conductivity": {"method": "Calculated by the harmonic theory of Allen and Feldman, in r²SCAN+rVV10 without spin, by our plane-wave PAW DFT code. That relaxed the cell's atoms again at its volume, to 0.003 eV/Å, and found its force constants by perturbation theory, at 500 eV and Γ. They were interpolated to 4×4×4 wavevectors, with the long-ranged forces of the Born charges. A mode's diffusivity sums its couplings to the others by the heat flux, and we gave that sum's delta function a Gaussian's standard deviation of 1.3 meV, which is four spacings of the lower half of the modes. The modes have Bose–Einstein statistics, and the structure is frozen at every temperature. Anharmonicity, the long free paths of sound waves, any electrons' heat and a film's interfaces are left out.", "known_error": "It usually reads low, and it failed its check on films. For about 55 bulk oxide glasses at room temperature, it gave a median 0.8 of the measured value, and 0.65 to 1.1 for eight in ten. About a quarter of those were measured as diffusivities, which we multiplied by our own heat capacities. For 19 oxide and nitride films the median was 0.8 too, but that range was 0.5 to 1.6, and it predicted the changes between one laboratory's films no better than assuming none. In–Zn and In–Ga–Zn oxides read 0.45 to 0.75, and no oxide of Hf or Zr could be checked. Other temperatures are nearly unchecked, and the cold values can be much lower still, as Si₃N₄'s was at 100 K.", "at_300_k_w_per_m_k": 1.17, "along_x_y_and_z_at_300_k_w_per_m_k": [1.18, 1.23, 1.09], "by_temperature_w_per_m_k": {"100 K": 0.515, "150 K": 0.761, "200 K": 0.942, "250 K": 1.07, "300 K": 1.17, "400 K": 1.29, "500 K": 1.36, "600 K": 1.4}}, "dielectric_response": {"method": "Perturbation theory in r²SCAN+rVV10 by our DFT code, on a shifted 2×2×2 mesh, with the ions' part from the harmonic modes at Γ. One soft mode can dominate that part in a cell.", "known_error": "These weren't themselves checked against measurements. In 356 oxide cells both constants were a median 2% above those of a method in VASP, whose static constant erred by about 25% against measured oxides. That one was 1.6 to 1.8 times too high for five of nine films with much La or Zr, and only 0.4 to 0.6 of the four highest measured constants, those of Nb₂O₅, SrTa₂O₆, LaLuO₃ and a bismuth borate.", "electronic_dielectric_constant": 4.72, "static_dielectric_constant": 20.9, "mean_born_charges_e": {"Al": 3.51, "Nb": 6.32, "O": -2.47, "Ti": 4.97}}, "run_times": ["r²SCAN+rVV10 relaxation, perturbation theory with a field and Allen–Feldman sums in our DFT code (100 atoms): 562 s on 16 vCPUs (AMD EPYC)."]}